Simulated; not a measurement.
{"formula": "Cs2Sc2PaS6", "space_group": "C2/m", "property": "refractive index and optical absorption", "method": {"name": "r²SCAN+rVV10 by independent particles, moved to HSE06's gap, without excitons, local fields, phonons or spin–orbit coupling", "program": "dft", "known_error": "In our test on PbTe, whose gap spin–orbit coupling nearly closes, this method falsely made it a solar cell of 28% efficiency."}, "notes": ["Spin–orbit coupling, which is left out, splits a partly filled f shell, and may change the gap and this spectrum markedly.", "The onsets share the error of HSE06's gap. We have no test on such magnets, and in our tests on four magnetic dioxides of actinides HSE06 missed the measured gap by 0.3 eV on average.", "Coordinates of k are in the reciprocal axes of the conventional cell.", "The remaining notes are on the crystal's structure and ground state.", "Few compounds of Pa have been made, so a missing competing phase is likelier than usual.", "A partly filled 5f shell has several states in r²SCAN, and a calculation can end in one that is up to 0.1 eV per atom above the lowest, with another gap and another ranking of the magnetic orders.", "r²SCAN puts the filled 5f levels of protactinium too high and the empty ones too low, so the real gap may be much wider than r²SCAN's.", "The ground state's two gaps alone don't show whether spin–orbit coupling has inverted the bands.", "With spin–orbit coupling a gap in r²SCAN+rVV10 is usually too narrow, unless the bands are inverted, so it needn't be nearer the real one than the gap without.", "r²SCAN+rVV10 can choose the wrong magnetic order, or give one to a crystal that really has none."], "caution": "Some of these results are doubtful; see the notes after them.", "structure": {"cell": {"a": 6.692, "b": 11.657, "c": 8.448, "beta": 105.24}, "sites": [["Cs", "4g", 0, 0.1659, 0], ["Sc", "4h", 0, 0.3334, 0.5], ["Pa", "2c", 0, 0, 0.5], ["S", "4i", 0.2887, 0, 0.3246], ["S", "8j", 0.2302, 0.1727, 0.6743]], "relaxed_in": "r²SCAN+rVV10", "starting_structure": "a calculated one from the Alexandria database"}, "values": {"refractive_index_at_long_wavelengths": 2.21, "electronic_permittivity": 4.91, "refractive_index_at_589_nm": 2.1, "refractive_index_at_589_nm_by_polarisation": {"along b": 2.06, "at 5° from a": 2.11, "nearly perpendicular to the ab plane": 2.12}, "birefringence_at_long_wavelengths": 0.212, "birefringence_at_589_nm": 0.062, "abbe_number": null, "onset_of_direct_absorption_at_1_per_μm_eV": 1.65, "onset_above_band_gap_eV": 0.02, "onset_of_direct_absorption_at_10_per_μm_eV": 1.98, "direct_absorption_at_589_nm_per_μm": 2.6, "efficiency_of_an_ideal_solar_cell_0.5_μm_thick_by_direct_absorption_percent": 25.8}, "ground_state": {"method": "r²SCAN+rVV10", "program": "dft", "energy_above_hull_meV_per_atom": 9, "magnetic_order": "ferromagnetic", "kind_of_order_is_decided_in_this_method": false}, "notes_on_the_results": {"notes": ["Spin–orbit coupling takes much of r²SCAN+rVV10's gap, so this spectrum, which lacks it, may be far from the real one.", "Every transition is moved up by 1.31 eV, which makes the least direct gap 1.64 eV, as in HSE06. That is also its band gap, to within 0.02 eV.", "The transition across r²SCAN+rVV10's least direct gap, at the zone-boundary point k = (0.5, 0.5, −0.5), is weak: its Kane energy 2|p|²/m is 0.02 eV, as a mean over polarisations. The first transition at that point whose mean Kane energy is 1 eV or more lies 2.67 eV higher.", "Some polarisation reaches 1 per μm at 1.64 eV, and at 1.77 eV all of them do, a spread of 0.13 eV. The first polarisation lies along b and the last at 6° from c, 90° apart.", "Up to 9 eV, the mean ε₂, smoothed by 0.1 eV, has 5 peaks, of which the lowest in energy and the most prominent are 1.7 at 1.9 eV, 7.0 at 4.8 eV, 5.3 at 5.3 eV and 6.2 at 7.1 eV.", "Light of 589 nm lies above the direct gap, so the index there is the real part of a complex one, which we haven't tested and which can change fast with the wavelength. The mean index doesn't rise from 656 nm to 486, where it is 2.27 and 2.17, so it has no Abbe number.", "Sunlight (AM1.5G) offers 24.6 mA/cm² above the band gap of 1.63 eV, of which a film 500 nm thick on a mirror, with no reflection at its front, absorbs 21.0. With only the radiative loss of a perfect absorber with that gap, a film's efficiency would be 25.8%. That is as uncertain as the absorption near the edge.", "The shift exceeds the gap that it corrects, so the strength of the absorption near the edge is uncertain. Where that absorption is strong, the index is uncertain too, even at long wavelengths. In a magnet one shift for all transitions is crude, and those within an ion's own shell, which colour many such crystals, are missing. With Pa, spin–orbit coupling could lower the edge by anything from almost nothing to about 1.2 eV, and no value from this spectrum is corrected for that. If p, d or f levels of Pa form a band edge, spin–orbit coupling mixes them, which can brighten a weak or forbidden transition, though not one that parity forbids, and can shrink the spread between polarisations. r²SCAN+rVV10 misplaces the f levels of Pa, so the transitions from or to them are unreliable.", "The remaining notes are on the crystal's structure and ground state.", "The ground state's moments on protactinium are the spins alone, without the orbital moments that spin–orbit coupling brings. The real moments on protactinium, and their order, may be quite different, or they may vanish.", "The magnetic order is undecided, since the lowest states are too close to rank with confidence."]}, "run_times": {"this_property": ["HSE06 single point with band energies, 2 runs (11 atoms, 3×3×3 k-mesh, bands at 5 k-points, spin-polarised): 3.0 to 3.5 min each on 16 vCPUs (Intel Xeon).", "PBEsol+U single point, 2 runs (11 atoms, 12 k-points, spin-polarised): 13 to 14 s each on 4 vCPUs.", "PBEsol+U search for the lowest filling of the orbitals (11 atoms, 12 k-points, spin-polarised, light settings): 13 s on 4 vCPUs (AMD EPYC).", "r²SCAN+rVV10 single point with independent-particle optics, 2 runs (11 atoms, 144 k-points, spin-polarised): 42 s (1 k-point for the optics, 37 empty bands) and 11 min (79 empty bands, k·p interpolation between the k-points) on 16 vCPUs.", "Together these used 4.9 vCPU-hours."]}}